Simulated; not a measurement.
{"formula": "HfZrMnFe", "space_group": "F-43m", "property": "plasma frequency and Fermi velocity", "method": {"name": "r²SCAN", "program": "The DFT code and BoltzTraP2 26.3.1", "known_error": "In our tests on 28 metals, its plasma frequencies missed the measured ones by 13% in the median and were mostly too high, most of all in the magnets Fe and FeSn, at 1.7 and 2.6 times the measured."}, "notes": ["BoltzTraP2 interpolated the bands from 104 irreducible k-points. The sums over the Fermi surface are at 300 K, without spin–orbit coupling. The plasma frequency is Drude's, unscreened. All electrons are taken to have one mean free path λ, which isn't calculated. Correlations that make electrons heavier are left out.", "These are the figures of the magnetic order that is given, and can change much with that order.", "The remaining notes are on the crystal's structure and ground state.", "r²SCAN puts the magnetic metals Cr, Fe and Co too low in energy beside many of their compounds, so one that has been made can seem unstable, most of all where that element is among its competing phases.", "r²SCAN can give a metal moments that are too large, or that the real one lacks, and can choose the wrong order."], "structure": {"cell": {"a": 6.545}, "sites": [["Hf", "4a", 0, 0, 0], ["Zr", "4b", 0.5, 0.5, 0.5], ["Mn", "4c", 0.25, 0.25, 0.25], ["Fe", "4d", 0.75, 0.75, 0.75]], "relaxed_in": "r²SCAN", "starting_structure": "a calculated one from the Alexandria database"}, "values": {"plasma_frequency_eV": 5.21, "rms_fermi_velocity_1e5_m_per_s": 4.18, "resistivity_times_mean_free_path_1e-16_ohm_m2": 8.27, "spin_polarisation_of_current_percent": 19}, "ground_state": {"method": "r²SCAN", "program": "dft", "energy_above_hull_meV_per_atom": 140, "magnetic_order": "ferrimagnetic"}, "notes_on_the_results": {"notes": ["The mean plasma frequency is 4.01 eV for the majority spin and 3.32 eV for the minority spin, which add in squares. In these sums the two spins have 0.32 and 0.72 states per eV and atom, with root-mean-square velocities of 5.80 and 3.20 × 10⁵ m/s. With one relaxation time, the current's spin polarisation is 19%, in favour of the majority spin."]}, "run_times": {"this_property": ["r²SCAN single point with band energies, 2 runs (4 atoms, 15×15×15 k-mesh, spin-polarised): 43 s (bands at 45 k-points) and 50 s (bands at 104 k-points) on 4 vCPUs (Intel Xeon).", "r²SCAN single point with band energies (4 atoms, 15×15×15 k-mesh, bands at 320 k-points, spin-polarised): 13 s on 16 vCPUs (AMD EPYC).", "BoltzTraP2, band interpolation and Boltzmann transport, 2 runs (4 atoms, 8 bands): 11 s (45 irreducible k-points) and 12 s (104 irreducible k-points) on 4 vCPUs (AMD EPYC).", "Together these used 11 vCPU-minutes."]}}